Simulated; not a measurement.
{"material": "A free film of wurtzite (P6₃mc) ZnO with (10-10) faces, 8 layers of cations thick, at its crystal's own lattice, bare", "series": ["A free film of a compound in the phase wurtzite (P6₃mc) with (10-10) faces, 8 layers of cations thick, at its crystal's own lattice, bare. What changes is the compound.", "A free film of wurtzite (P6₃mc) ZnO with (10-10) faces, at its crystal's own lattice, bare. What changes is the thickness."], "method": "Plane-wave PAW DFT in VASP 6.6.1, with static nuclei and a 600 eV cutoff, on a neutral periodic film of Zn16O16 with 14 Å of vacuum and a dipole correction. It was cut from the crystal's r²SCAN+rVV10 structure (indexed on a cell of 3.231, 3.231 and 5.200 Å at 90.0°, 90.0° and 120.0°), with a face of 3.231 × 5.200 Å at 90.0°. Energies are on a 3×3 k-mesh that is shifted off Γ. Levels are on a 6×4 one with Γ, which can miss a band's edge, and so are HSE06's energies, as differences from r²SCAN+rVV10's. One-shot HSE06 is HSE06's energy and levels on r²SCAN+rVV10's orbitals, without self-consistency. There is no vibrational energy, substrate or electrode. The learned potential PET-MAD, with an electrostatic term of ours, relaxed 212 arrangements of a face on 2 cuts of the crystal, with the inside held, and then 30 whole films. With its steps, r²SCAN+rVV10 relaxed 2 structures, and this is the lowest that keeps the phase. The others ended +0.08 eV from it. No larger cell was searched, and no other phase unless the film fell into it. Every atom was free, with no symmetry. The other functionals' values are single points on that structure and on its crystal's. By our own marks, a film keeps its phase if at most a twentieth of its middle layers' bonds break, as few are new, and as vectors they lie within 0.28 Å of the crystal's on average. A bond that moves by over 1.2 Å counts as broken.", "known_errors": ["r²SCAN+rVV10's bare surface energies, as means over Wulff shapes, against 17 measured on oxides, nearly all by calorimetry on powders: 28% off on average (our mark is 25%), and 7 are too large in size; the changes between them are 79% off (mark 50%), and 37 of 49 go the right way. This missed our marks. The measurements disagree too: monoclinic ZrO2 has 3.45 J/m² by its heat of solution (Radha et al., 2009), and 1.93 by that of adsorbing water (Drazin and Castro, 2015).", "r²SCAN+rVV10's shifts of the outer atoms, against 18 from diffraction on TiO2, Al2O3, MgO and ZnO: 64% off on average (our mark is 40%), and 12 are too large in size; 16 of 18 have the right sign. This missed our marks.", "The crystals' ionisation energies in HSE06, one-shot or self-consistent, against 9 from photoemission on oxides and GaN: 7% off on average (our mark is 10%), and 3 are too large in size; the changes between them are 71% off (mark 50%), and 24 of 27 go the right way. This missed our marks.", "A search with twice the effort, from another seed, found a lower form, by over 0.02 J/m², in 0 of 40 bare films that keep their phase. The largest gain was 0.00 J/m², or 0% of their mean surface energy.", "The records give the forms so found, but a film with no such start may have missed as much.", "In PBEsol, Quantum ESPRESSO's energies for each area differ from VASP's by 1.1% on average, in 82 of our bare films.", "On average over the 27 of our bare ZnO films that had both, one-shot HSE06 differs from self-consistent HSE06 by 0.4% in the energy for each area, +0.32 eV (+5.0%) in the ionisation energy and +0.09 eV (+3.4%) in the gap."], "thickness_at_the_crystal's_density_nm": 2.24, "r²SCAN+rVV10_phase": "Of the 40 bonds that its middle has as cut, it has broken 0, and it has made 0 new. As vectors they lie 0.02 Å from the crystal's. The coordination there is 4.0. So it keeps its phase.", "energies": {"about": "The film's energy over that of its crystal, for the area of its two faces, so it's their mean.", "surface_energy_J_per_m2": {"r²SCAN+rVV10": 1.291, "r²SCAN": 1.115, "PBEsol": 0.998, "LDA": 1.135, "one-shot HSE06": 1.007, "spread_as_percent_of_the_main_value": 23}, "the_compound's_usual_phase": "wurtzite (P6₃mc)", "the_film's_energy_over_that_phase's_crystal_meV_per_cation": {"r²SCAN+rVV10": 169.2, "r²SCAN": 146.1, "PBEsol": 130.8, "LDA": 148.7, "one-shot HSE06": 132.0}}, "r²SCAN+rVV10_stress": {"about": "The film's stress beyond its crystal's, as the mean of its two faces. It's positive where a face would shrink, and x is along the cell's first axis.", "surface_stress_N_per_m": {"xx": -1.46, "yy": -1.13, "xy": 0.0}}, "r²SCAN+rVV10_polarisation": {"cations'_mean_shift_against_the_anions_along_x_y_and_the_normal_A": {"in_the_crystal": [0.0, 0.624, 0.0], "in_the_film's_middle": [0.0, 0.625, 0.0]}, "about_that_shift": "The film's is the crystal's, plus the mean change in each middle cation's offset from the centre of the 5 anions that are its nearest in the unstrained crystal.", "that_shift_in_the_middle_along_the_crystal's_as_percent_of_it": 100}, "levels_eV": {"the_top's_vacuum_over_the_bottom's": {"r²SCAN+rVV10": 0.0, "r²SCAN": 0.0, "PBEsol": 0.0, "LDA": 0.0}, "about_the_edges": "Against the vacuum beside each face. The film's own edges are its last filled and first empty levels, wherever in the film they lie. The crystal's edges are those of the bulk, placed by the mean potential at the middle layers' cations, so they leave out surface states and confinement.", "the_film's_own_edges": {"r²SCAN+rVV10": {"top": {"ionisation_energy": 5.93, "electron_affinity": 4.89}, "bottom": {"ionisation_energy": 5.92, "electron_affinity": 4.89}, "gap": 1.03}, "one-shot HSE06": {"top": {"ionisation_energy": 7.01, "electron_affinity": 4.61}, "bottom": {"ionisation_energy": 7.01, "electron_affinity": 4.61}, "gap": 2.4}}, "the_crystal's_edges": {"r²SCAN+rVV10": {"top": {"ionisation_energy": 6.26, "electron_affinity": 5.07}, "bottom": {"ionisation_energy": 6.26, "electron_affinity": 5.07}, "gap": 1.19}, "one-shot HSE06": {"top": {"ionisation_energy": 7.32, "electron_affinity": 4.74}, "bottom": {"ionisation_energy": 7.32, "electron_affinity": 4.74}, "gap": 2.58}}}, "r²SCAN+rVV10_structure": {"about": "Coordinations are Hoppe's effective ones, with their weighted bond lengths. An anion's charge is Bader's, with its hydrogens'. A face's anions are those down to 1.2 Å under its outer layer of cations.", "space_group_within_0.05_A": "P2_1", "its_cut_leaves_two_like_faces": true, "the_crystal": {"coordination": 4.0, "bond_A": 1.969, "bader_charge_e": 1.27, "anions": ["2 O on 4 cations at 1.97 Å, -1.27 e"]}, "layers_of_cations_from_the_top": {"coordination": [3.4, 4.0, 4.0, 4.0, 4.0, 4.0, 4.0, 3.4], "bond_A": [1.923, 1.969, 1.969, 1.97, 1.97, 1.969, 1.969, 1.923], "bader_charge_e": [1.24, 1.26, 1.27, 1.27, 1.27, 1.27, 1.26, 1.24]}, "spacings_between_them_A": [2.703, 2.786, 2.796, 2.799, 2.796, 2.786, 2.703], "their_changes_from_the_crystal's_percent": [-3.4, -0.4, -0.1, 0.0, -0.1, -0.4, -3.4], "each_face's_anions_and_any_foreign_ones_inside": {"top": ["1 O on 3 cations at 1.89 Å, -1.22 e", "1 O on 4 cations at 1.95 Å, -1.25 e"], "bottom": ["1 O on 3 cations at 1.89 Å, -1.22 e", "1 O on 4 cations at 1.95 Å, -1.25 e"]}, "cell_A": [[3.231, 0.0, 0.0], [0.0, 5.2, 0.0], [0.0, 0.0, 34.5]], "fractional_positions": {"O": "0.0065 0.8830 0.7975; 0.5066 0.3768 0.7699; 0.5062 0.8775 0.7171; 0.0063 0.3755 0.6888; 0.0054 0.8768 0.6356; 0.5055 0.3762 0.6079; 0.5039 0.8767 0.5543; 0.0041 0.3766 0.5269; 0.0015 0.8767 0.4731; 0.5018 0.3769 0.4457; 0.4983 0.8766 0.3921; 0.9986 0.3771 0.3644; 0.9957 0.8759 0.3112; 0.4960 0.3778 0.2829; 0.4945 0.8771 0.2301; 0.9946 0.3833 0.2025", "Zn": "0.0067 0.5343 0.7878; 0.5065 0.9983 0.7736; 0.5064 0.5003 0.7145; 0.0062 0.9946 0.6903; 0.0055 0.4974 0.6347; 0.5054 0.9961 0.6086; 0.5042 0.4967 0.5539; 0.0040 0.9966 0.5273; 0.0018 0.4968 0.4728; 0.5016 0.9970 0.4461; 0.4985 0.4965 0.3915; 0.9983 0.9977 0.3653; 0.9959 0.4950 0.3097; 0.4956 0.0007 0.2855; 0.4945 0.4986 0.2264; 0.9944 0.0346 0.2122"}}, "run_times": ["a crystal's r²SCAN+rVV10 relaxation in VASP, with steps from PET-MAD (4 atoms): 283 s on 8 vCPUs (AMD EPYC).", "a search of the faces with the learned potential PET-MAD, 3 runs (32 atoms): 79 to 222 s each on 16 vCPUs (AMD EPYC, Intel Xeon).", "a film's r²SCAN+rVV10 relaxation in VASP, with steps from PET-MAD, 3 runs (32 atoms): 936 to 2,377 s each on 16 vCPUs (AMD EPYC, Intel Xeon).", "relaxations with the learned potential PET-MAD (32 atoms): 15 s on 8 vCPUs (AMD EPYC).", "a film's single points in VASP, in r²SCAN+rVV10, r²SCAN, PBEsol and the LDA, with Bader's charges by critic2 (32 atoms): 1,604 s on 16 vCPUs (Intel Xeon).", "a film's one-shot HSE06 single point in VASP, after one in r²SCAN+rVV10 (32 atoms): 1,623 s on 16 vCPUs (AMD EPYC).", "a crystal's single points in VASP, in r²SCAN+rVV10, r²SCAN, PBEsol and the LDA, with Bader's charges by critic2, 2 runs (4 atoms): 141 to 258 s each on 8 vCPUs (AMD EPYC).", "a crystal's one-shot HSE06 single point in VASP, after one in r²SCAN+rVV10, 2 runs (4 atoms): 348 to 370 s each on 8 vCPUs (AMD EPYC)."]}